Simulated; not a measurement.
{"formula": "Ca2Ni3Ga2", "space_group": "C2/m", "property": "electric field gradients and quadrupole couplings", "method": {"name": "r²SCAN", "program": "our DFT code", "known_error": "In our tests on 74 crystals, 83 quadrupole couplings of various elements lay typically 10% from the measured ones, and within 25% four times in five, though small ones can be far off."}, "notes": ["The gradients are for atoms at rest. Vzz is the tensor's principal value of largest size. A coupling is the size of eQVzz/h, for the isotope's tabulated quadrupole moment Q (Stone, IAEA, INDC(NDS)-0833, 2021). A site's number counts its element's sites in the structure's order."], "caution": "Some of these results are doubtful; see the notes after them.", "structure": {"cell": {"a": 10.761, "b": 3.927, "c": 6.704, "beta": 117.79}, "sites": [["Ca", "4i", 0.3591, 0, 0.2536], ["Ni", "2a", 0, 0, 0], ["Ni", "4i", 0.161, 0, 0.4284], ["Ga", "4i", 0.3769, 0, 0.7873]], "relaxed_in": "r²SCAN", "starting_structure": "a calculated one from the Alexandria database"}, "values": {"sites": {"Ca": {"Vzz_1e21_V_per_m2": 3.44, "asymmetry": 0.99, "isotope": "43Ca", "quadrupole_coupling_size_MHz": 3.39, "highest_NQR_line_MHz": 0.65}, "Ni1": {"Vzz_1e21_V_per_m2": -3.14, "asymmetry": 0.66, "isotope": "61Ni", "quadrupole_coupling_size_MHz": 12.3, "highest_NQR_line_MHz": 6.59}, "Ni2": {"Vzz_1e21_V_per_m2": 3.4, "asymmetry": 0.39, "isotope": "61Ni", "quadrupole_coupling_size_MHz": 13.3, "highest_NQR_line_MHz": 6.82}, "Ga": {"Vzz_1e21_V_per_m2": 7.57, "asymmetry": 0.64, "Vzz_axis": "at 73° to its shortest bond (to Ni)", "isotope": "69Ga", "quadrupole_coupling_size_MHz": 31.3, "highest_NQR_line_MHz": 16.7}}}, "ground_state": {"method": "r²SCAN", "program": "our DFT code", "energy_above_hull_meV_per_atom": 83, "magnetic_order": "none"}, "notes_on_the_results": {"notes": ["By Löwdin's projections, Ga's p orbital along the axis of Vzz holds 0.94 electrons, and the two across it 0.90 each on average. These counts move charge from anions to cations, so they compare only between sites with like neighbours, and to about 0.03 electron. In our tests an imbalance of under 0.2 electron followed the gradient poorly.", "The gradient at Ni1 and Ni2 is less sure than the known error says. In our repeats of gradients over 0.3 × 10²¹ V/m² that passed our other checks, our DFT code's and VASP's sizes differed by over a quarter at 17 of 48 sites of Ni and 12 of 44 of Ir, against 4% of all others.", "At Ca, Ni1 and Ni2, a coarser mesh of k-points may change the gradient by up to a quarter, or by 0.04 × 10²¹ V/m² where it is small.", "Where the asymmetry is near 1, Vzz's sign and axis say little."]}, "run_times": {"this_property": ["Our DFT code, r²SCAN single point with electric field gradients, 2 runs (7 atoms): 21 s (1,536 k-points) and 70 s (3,388 k-points) on 16 vCPUs (Intel Xeon).", "Our DFT code, r²SCAN single point (7 atoms, 735 k-points): 17 s on 16 vCPUs (Intel Xeon).", "Together these used 29 vCPU-minutes."]}}